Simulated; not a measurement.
{"formula": "MgS", "space_group": "P6_3mc", "property": "spin–orbit splittings at the band edges", "method": {"name": "r²SCAN with spin–orbit coupling", "program": "dft", "known_error": "In our tests on 11 semiconductors with no atom heavier than tellurium, r²SCAN's split-off energies were typically 5% under the measured ones (in Carrier and Wei, arXiv:cond-mat/0403409), while its gaps are usually too narrow, and its spin splittings have had only one test against measurement (Sakano et al., arXiv:1205.3005)."}, "notes": ["The bands, and so the gap, were made self-consistent with spin–orbit coupling, with no atom moved.", "The remaining notes are on the crystal's structure and ground state.", "The gap in r²SCAN is typically 20 to 30% too narrow, by our tests."], "caution": "Some of these results are doubtful; see the notes after them.", "values": {"r²SCAN_gap_without_the_coupling_eV": 4.14, "r²SCAN_gap_with_the_coupling_eV": 4.12, "valence_top_at": "Γ", "conduction_bottom_at": "Γ", "valence_spin_splitting_meV": 0, "valence_spin_splitting_coefficient_α_eV_Å": "under 0.05", "conduction_spin_splitting_meV": 0, "conduction_spin_splitting_coefficient_α_eV_Å": "under 0.05"}, "structure": {"cell": {"a": 4.011, "c": 19.543}, "sites": [["Mg", "2a", 0, 0, 0], ["Mg", "2b", "1/3", "2/3", 0.166], ["Mg", "2b", "1/3", "2/3", 0.833], ["S", "2a", 0, 0, 0.1253], ["S", "2b", "1/3", "2/3", 0.2916], ["S", "2b", "1/3", "2/3", 0.9586]], "relaxed_in": "r²SCAN", "starting_structure": "a calculated one from the Alexandria database"}, "ground_state": {"method": "r²SCAN", "program": "dft", "energy_above_hull_meV_per_atom": 29, "magnetic_order": "none"}, "notes_on_the_results": {"notes": ["Without the coupling, the valence edge at Γ has three levels within 34 meV. With it, the second pair of levels there lies 25 meV lower than the first, and the third 99 meV lower. The closest fit to one threefold level has a split-off energy of 82 meV. That doesn't count as a value, since without the coupling another level lies only 94 meV beyond them, and may be among those pairs.", "Without the coupling, the conduction edge isn't a threefold level that lies clear of the other bands, so it gets no split-off energy.", "Spins at the valence edge: the band's two branches lie within 1 meV of each other. Near Γ they have no splitting that is linear in k, or one with a coefficient under 0.05 eV Å. The fit gives about 0.015, which is too small to be resolved here.", "Spins at the conduction edge: the band's two branches lie within 1 meV of each other. Near Γ they have no splitting that is linear in k, or one with a coefficient under 0.05 eV Å.", "The remaining notes are on the crystal's structure and ground state.", "The crystal lies 29 meV per atom above another structure of this formula, a measured one (COD 9008672) in space group Fm-3m."]}, "run_times": {"this_property": ["r²SCAN+SOC single point with band energies (12 atoms, 72 k-points, with a search for the band edges over many further k-points): 25 s on 16 vCPUs (AMD EPYC)."]}}